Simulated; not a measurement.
{"formula": "CaSO4", "space_group": "P6_222", "property": "electric field gradients and quadrupole couplings", "method": {"name": "r²SCAN", "program": "dft", "known_error": "In our tests on 74 crystals, 83 quadrupole couplings of various elements lay typically 10% from the measured ones, and within 25% four times in five, though small ones can be far off."}, "notes": ["The gradients are for atoms at rest. Vzz is the tensor's principal value of largest size. A coupling is the size of eQVzz/h, for the isotope's tabulated quadrupole moment Q (Stone, IAEA, INDC(NDS)-0833, 2021).", "The remaining notes are on the crystal's structure and ground state.", "A real form can lie above another if it is made at high pressure or temperature. DFT can also misrank two forms, as r²SCAN puts rutile above anatase, and hcp Co above bcc.", "The gap in r²SCAN is typically 20 to 30% too narrow, by our tests."], "values": {"sites": {"Ca": {"Vzz_1e21_V_per_m2": -2.8, "asymmetry": 0.01, "isotope": "43Ca", "quadrupole_coupling_size_MHz": 2.76, "highest_NQR_line_MHz": 0.591}, "S": {"Vzz_1e21_V_per_m2": 0.26, "asymmetry": 0.78, "isotope": "33S", "quadrupole_coupling_size_MHz": 0.432, "highest_NQR_line_MHz": 0.237}, "O": {"Vzz_1e21_V_per_m2": 13.2, "asymmetry": 0.11, "Vzz_axis": "towards a neighbouring S", "isotope": "17O", "quadrupole_coupling_size_MHz": 8.16, "highest_NQR_line_MHz": 2.44}}}, "structure": {"cell": {"a": 6.987, "c": 6.28}, "sites": [["Ca", "3c", 0.5, 0, 0], ["S", "3d", 0.5, 0, 0.5], ["O", "12k", 0.1363, 0.4472, 0.3082]], "relaxed_in": "r²SCAN", "starting_structure": "a measured one from the Crystallography Open Database"}, "ground_state": {"method": "r²SCAN", "program": "dft", "energy_above_hull_meV_per_atom": 13, "magnetic_order": "none"}, "notes_on_the_results": {"notes": ["Among the atoms of O, Vzz lies along 12 different directions.", "By Löwdin's projections, O's p orbital along the axis of Vzz holds 1.45 electrons, and the two across it 1.78 each on average. These counts move charge from anions to cations, so they compare only between sites with like neighbours, and to about 0.03 electron. In our tests such counts followed large changes of a gradient, but not always those of about 10%.", "The remaining notes are on the crystal's structure and ground state.", "The crystal lies 13 meV per atom above another structure of this formula, a measured one (COD 9017811) in space group Cmcm."]}, "run_times": {"this_property": ["r²SCAN single point with electric field gradients (18 atoms, 162 k-points): 10 s on 4 vCPUs (AMD EPYC).", "r²SCAN single point (18 atoms, 162 k-points): 15 s on 4 vCPUs (AMD EPYC).", "Together these used 1.7 vCPU-minutes."]}}